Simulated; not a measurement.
{"series": "Si on Al's site in Al2O3, at each charge, as a scatterer of heat", "what_changes": "the charge", "about": "These values are gathered from the members' own records, and the series may have further members that aren't given here. A pair of members is compared in the methods that have both. The methods disagree on it if two put it in opposite orders, each by more than any stated margin, and it's otherwise too close to tell if one is within that margin. Signs are counted likewise. A percentage is null where the mean size is within the margin. Agreement between methods doesn't show that they're right.", "quantities": [{"quantity": "the thermal resistivity that 1e20 defects per cm³ add at 300 K, in m K/kW", "methods_and_checks": ["Each value is from VASP's force constants in that method, our T-matrix for one defect, and phono3py's Boltzmann equation, with our own sum over the three lowest branches. HSE06 and PBEsol take part of their force constants from r²SCAN, so the three aren't independent. Scattering by free carriers is left out, and for dopants that give them the measured added resistivity is typically four times r²SCAN's. For other impurities r²SCAN's is typically off by a factor of 1.6, either way. Both missed our pass mark of 1.5. Defects nearly always lower the conductivity, so the tally of signs says little here."], "members": [{"member": "a charge of +1", "r²SCAN": 1.0, "HSE06": 1.05, "PBEsol": 1.01}, {"member": "a charge of −1", "note": "In r²SCAN the guest has moved 1.4 Å off the site of the Al that it replaces, so it isn't a plain substitution, and is more like an interstitial beside a vacancy.", "r²SCAN": 7.6, "HSE06": 8.06, "PBEsol": 8.4}], "agreement": {"all methods": {"on_each_member's_sign": {"agree": 2, "disagree": 0}, "on_each_pair's_order": {"agree": 1, "disagree": 0}}, "HSE06 against r²SCAN": {"on_each_member's_sign": {"agree": 2, "disagree": 0}, "on_each_pair's_order": {"agree": 1, "disagree": 0}, "mean_difference": 0.255, "mean_absolute_difference_as_percent_of_the_mean_size": 5.9, "mean_absolute_difference_in_changes_between_members_as_percent_of_their_mean_size": 6.2}, "PBEsol against r²SCAN": {"on_each_member's_sign": {"agree": 2, "disagree": 0}, "on_each_pair's_order": {"agree": 1, "disagree": 0}, "mean_difference": 0.405, "mean_absolute_difference_as_percent_of_the_mean_size": 9.4, "mean_absolute_difference_in_changes_between_members_as_percent_of_their_mean_size": 12.0}}}, {"quantity": "the fall in the conductivity, as a mean over directions, at 300 K with 1e20 defects per cm³, in per cent", "methods_and_checks": ["Each value is from VASP's force constants in that method, our T-matrix for one defect, and phono3py's Boltzmann equation, with our own sum over the three lowest branches. HSE06 and PBEsol take part of their force constants from r²SCAN, so the three aren't independent. Scattering by free carriers is left out, and for dopants that give them the measured added resistivity is typically four times r²SCAN's. For other impurities r²SCAN's is typically off by a factor of 1.6, either way. Both missed our pass mark of 1.5. Defects nearly always lower the conductivity, so the tally of signs says little here."], "members": [{"member": "a charge of +1", "r²SCAN": 3.7, "HSE06": 3.7, "PBEsol": 3.5}, {"member": "a charge of −1", "note": "In r²SCAN the guest has moved 1.4 Å off the site of the Al that it replaces, so it isn't a plain substitution, and is more like an interstitial beside a vacancy.", "r²SCAN": 22.8, "HSE06": 22.8, "PBEsol": 23.2}], "agreement": {"margin": 1.0, "all methods": {"on_each_member's_sign": {"agree": 2, "disagree": 0}, "on_each_pair's_order": {"agree": 1, "disagree": 0}}, "HSE06 against r²SCAN": {"on_each_member's_sign": {"agree": 2, "disagree": 0}, "on_each_pair's_order": {"agree": 1, "disagree": 0}, "mean_difference": 0.0, "mean_absolute_difference_as_percent_of_the_mean_size": 0.0, "mean_absolute_difference_in_changes_between_members_as_percent_of_their_mean_size": 0.0}, "PBEsol against r²SCAN": {"on_each_member's_sign": {"agree": 2, "disagree": 0}, "on_each_pair's_order": {"agree": 1, "disagree": 0}, "mean_difference": 0.1, "mean_absolute_difference_as_percent_of_the_mean_size": 2.3, "mean_absolute_difference_in_changes_between_members_as_percent_of_their_mean_size": 3.1}}}, {"quantity": "the guest's mean stiffness against being moved alone, as a change in per cent from that of the atom that it replaces", "methods_and_checks": ["Each value is from VASP's force constants in that method, our T-matrix for one defect, and phono3py's Boltzmann equation, with our own sum over the three lowest branches. HSE06 and PBEsol take part of their force constants from r²SCAN, so the three aren't independent. Scattering by free carriers is left out, and for dopants that give them the measured added resistivity is typically four times r²SCAN's. For other impurities r²SCAN's is typically off by a factor of 1.6, either way. Both missed our pass mark of 1.5."], "members": [{"member": "a charge of +1", "r²SCAN": 30.0, "HSE06": 35.0, "PBEsol": 32.0}, {"member": "a charge of −1", "note": "In r²SCAN the guest has moved 1.4 Å off the site of the Al that it replaces, so it isn't a plain substitution, and is more like an interstitial beside a vacancy.", "r²SCAN": 39.0, "HSE06": 44.0, "PBEsol": 31.0}], "agreement": {"margin": 2.0, "all methods": {"on_each_member's_sign": {"agree": 2, "disagree": 0}, "on_each_pair's_order": {"agree": 0, "disagree": 0, "too_close_to_tell": 1}}, "HSE06 against r²SCAN": {"on_each_member's_sign": {"agree": 2, "disagree": 0}, "on_each_pair's_order": {"agree": 1, "disagree": 0}, "mean_difference": 5.0, "mean_absolute_difference_as_percent_of_the_mean_size": 14.5, "mean_absolute_difference_in_changes_between_members_as_percent_of_their_mean_size": 0.0}, "PBEsol against r²SCAN": {"on_each_member's_sign": {"agree": 2, "disagree": 0}, "on_each_pair's_order": {"agree": 0, "disagree": 0, "too_close_to_tell": 1}, "mean_difference": -3.0, "mean_absolute_difference_as_percent_of_the_mean_size": 14.5, "mean_absolute_difference_in_changes_between_members_as_percent_of_their_mean_size": 111.1}}}]}